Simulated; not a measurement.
{"formula": "Tl2NpW3O12", "space_group": "R-3m", "property": "magnetic ground state among collinear orders", "method": {"name": "r²SCAN+U (U = 1 eV on Np and 3 eV on W)", "program": "dft", "known_error": "Our tests don't give its error for the magnetic order of a compound of Np or Pu, and it can choose the wrong order, or give one to a crystal that really has none."}, "notes": ["The moments are spins alone, and a site's is that within a sphere whose radius is about 0.4 of its atom's shortest bond.", "The values with spin–orbit coupling rest on a further run, with no atom moved and the spins started along c. All the others leave it out. A small change in an actinide's spin doesn't show that the coupling matters little.", "The moments on neptunium are the spins alone, without the orbital moment, which opposes the spin and is usually as large or larger. The real moments on neptunium, and their order, may be quite different, or they may vanish.", "With spin–orbit coupling a gap in r²SCAN+U is usually too narrow, so it needn't be nearer the real one than the gap without."], "caution": "Some of these results are doubtful; see the notes after them.", "structure": {"cell": {"a": 7.368, "c": 18.936}, "sites": [["Tl", "6c", 0, 0, 0.3363], ["Np", "3a", 0, 0, 0], ["W", "9d", 0.5, 0, 0.5], ["O", "18h", 0.1202, 0.8798, 0.1785], ["O", "18h", 0.1435, 0.8565, 0.9322]], "relaxed_in": "r²SCAN+U (U = 1 eV on Np and 3 eV on W)", "starting_structure": "a calculated one from the Alexandria database"}, "values": {"magnetic_order": "antiferromagnetic", "kind_of_order_is_decided_in_this_method": true, "net_moment_μB_per_formula_unit": 0.0, "site_moments_μB": {"Np": [2.59, -2.59]}, "with_spin_orbit": {"sizes_of_spin_moments_μB": {"Np": 2.45}}, "without_it_on_the_same_k_points": {"sizes_of_spin_moments_μB": {"Np": 2.59}}, "list_of_orders": [{"order": "the ground state's order (spins opposed in none of the Np–Np pairs at 7.37 Å and all at 7.61 Å)", "energy_meV_per_magnetic_atom": -1.2}, {"order": "spins opposed in 2/3 of the Np–Np pairs at 7.37 Å and 2/3 at 7.61 Å", "energy_meV_per_magnetic_atom": -0.6}, {"order": "spins opposed in 2/3 of the Np–Np pairs at 7.37 Å and 1/3 at 7.61 Å", "energy_meV_per_magnetic_atom": -0.2}, {"order": "parallel spins", "energy_meV_per_magnetic_atom": 0}]}, "ground_state": {"method": "r²SCAN+U", "program": "dft", "energy_above_hull_meV_per_atom": 48}, "notes_on_the_results": {"notes": ["By their coarse meshes of k-points, the list's energies can be several meV off.", "Spins are parallel out to 7.37 Å, and opposed in all of the Np–Np pairs at 7.61 Å and in all at 10.59 Å. The spins form alternating (001) layers, 6.3 Å apart. With its spins parallel, the net moment is 3.00 μB per formula unit, which counts the spin outside the spheres too. The spins lie 7.4 Å or more apart and hardly couple, so they would be paramagnetic at all but the lowest temperatures.", "This is the lowest state found from five collinear starts. The list's distances and energies, per Np, are from rougher runs with fewer k-points, on the structure relaxed from parallel spins. With the full k-points, and relaxed only where that promised a gain, this state lies 1.3 meV per Np below parallel spins. Relaxing this order promised next to no gain, so its structure is the one to which the parallel start relaxed. The list leaves out the state without moments, which lies at +2091.", "The electrons with a U may settle in several states, and this is the lowest that a search found in this cell. A run that starts from free atoms' orbitals, with high parallel spins, ends instead in a metal. That lies 13 meV per atom above the lowest state that a search of the orbitals finds, with both on a starting guess that a learned potential had relaxed and DFT hadn't.", "The ground state's band edges weren't searched for again with spin–orbit coupling, so its gap with that may be too wide."]}}